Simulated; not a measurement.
{"formula": "Ca4Ti4GeSi3O20", "space_group": "P1", "property": "piezoelectric response", "method": {"name": "r²SCAN, from the Berry phases and stresses of strained cells, the Born charges and the vibrations at Γ, at 0 K", "program": "dft", "known_error": "In our tests of r²SCAN on three crystals like wurtzite, d₃₃ was 2 to 20% from the measured one, and a soft crystal's coefficients, or those whose electrons' and atoms' parts largely cancel, can be much further off."}, "notes": ["But for a few atoms, the crystal's cell is nearly 2 copies of a smaller one. The smaller cell's bands and phonon branches are folded into this one's zone, so a gap may be direct, or a state or mode lie at Γ, only by that folding.", "The coefficients are the independent ones of one domain, in Voigt's notation, with x along a and y in the plane of a and b. e is for a held strain, and d for a free crystal. Both change sign in the inverted crystal.", "The remaining notes are on the crystal's structure and ground state.", "The crystal's structure is within 0.1 Å of space group P2.", "In a wide-gap oxide of Ti, V, Nb, Ta, Mo or W, the gap in r²SCAN is typically 0 to 15% below the measured edge of absorption, by our tests."], "values": {"largest_longitudinal_e_C_per_m2": 2.96, "largest_longitudinal_d_pC_per_N": 13.6, "largest_shear_d_pC_per_N": 13.5, "size_of_hydrostatic_d_pC_per_N": 9.5, "largest_longitudinal_g_mV_m_per_N": 9.4, "largest_thickness_coupling_k2_percent": 2.7, "largest_shear_thickness_coupling_k2_percent": 2.3, "largest_clamped_film_e31f_C_per_m2": 1.07, "largest_harvesting_figure_GPa": 2.5, "e_C_per_m2": {"e11": -0.03, "e12": 1.06, "e13": 0.26, "e14": 0.06, "e15": -0.03, "e16": -0.65, "e21": 0.03, "e22": -2.04, "e23": -0.54, "e24": -0.05, "e25": -0.02, "e26": 1.24, "e31": -0.08, "e32": 0.01, "e33": 0.02, "e34": 0.0, "e35": -0.01, "e36": 0.01}, "d_pC_per_N": {"d11": -0.1, "d12": 4.5, "d13": -0.2, "d14": 1.6, "d15": -1.2, "d16": -6.6, "d21": 0.0, "d22": -8.7, "d23": 0.2, "d24": -0.5, "d25": 0.1, "d26": 12.8, "d31": -0.6, "d32": 0.2, "d33": 0.2, "d34": 0.0, "d35": -0.2, "d36": 0.4}}, "structure": {"cell": {"a": 6.599, "b": 7.066, "c": 8.742, "alpha": 90.02, "beta": 89.99, "gamma": 113.81}, "sites": [["Ca", "1a", 0, 0, 0], ["Ca", "1a", -0.0002, 0.5005, 0.6539], ["Ca", "1a", 0.5004, 0.9967, 0.4959], ["Ca", "1a", 0.5003, 0.497, 0.1569], ["Ti", "1a", -0.0013, 0.2523, 0.3237], ["Ti", "1a", 0.0009, 0.7489, 0.3231], ["Ti", "1a", 0.4978, 0.7426, 0.8293], ["Ti", "1a", 0.5023, 0.246, 0.8262], ["Ge", "1a", 0.0004, 0.9999, 0.6447], ["Si", "1a", 0.0001, 0.4996, 0.0062], ["Si", "1a", 0.4997, 0.4988, 0.508], ["Si", "1a", 0.4998, 0.9988, 0.1447], ["O", "1a", -0.0003, 0.4995, 0.3937], ["O", "1a", -0.0003, 0.9994, 0.2588], ["O", "1a", 0.0999, 0.3663, 0.113], ["O", "1a", 0.1097, 0.8569, 0.5345], ["O", "1a", 0.1848, 0.6587, 0.8908], ["O", "1a", 0.1896, 0.1731, 0.7719], ["O", "1a", 0.3129, 0.3405, 0.3923], ["O", "1a", 0.3143, 0.8393, 0.2599], ["O", "1a", 0.3997, 0.1322, 0.0392], ["O", "1a", 0.4007, 0.6324, 0.6149], ["O", "1a", 0.4995, 0.4993, 0.8994], ["O", "1a", 0.4998, 0.9994, 0.7568], ["O", "1a", 0.5988, 0.365, 0.6143], ["O", "1a", 0.6004, 0.8656, 0.0396], ["O", "1a", 0.6849, 0.1588, 0.26], ["O", "1a", 0.6863, 0.6581, 0.3927], ["O", "1a", 0.8111, 0.8263, 0.7714], ["O", "1a", 0.815, 0.3409, 0.8907], ["O", "1a", 0.8907, 0.1426, 0.5347], ["O", "1a", 0.8998, 0.6325, 0.1131]], "relaxed_in": "r²SCAN", "starting_structure": "a calculated one from the Materials Project"}, "ground_state": {"method": "r²SCAN", "program": "dft", "energy_above_hull_meV_per_atom": 1, "magnetic_order": "none"}, "notes_on_the_results": {"notes": ["Elastic constants, with the atoms free and no field: C₁₁ = 200, C₁₂ = 66.1, C₁₃ = 79.6, C₂₂ = 232, C₂₃ = 85.5, C₃₃ = 316, C₄₄ = 49.4, C₅₅ = 65.5 and C₆₆ = 94.4 GPa, among others.", "The longitudinal e is largest in size along (x, y, z) = (−0.43, 0.90, 0.00), at −2.96 C/m². Of that, +0.01 comes from the electrons with the atoms held, and −2.97 from the atoms' shifts.", "A plate's most nearly longitudinal thickness vibration has a coupling k² of up to 2.7%, with the plate's normal along (x, y, z) = (−0.57, 0.82, 0.00). Along it, the static permittivity with the cell held is 156, and the stiffness against stretching is 216 GPa. A shear thickness vibration's k² is up to 2.3%, with the normal along (x, y, z) = (−0.95, 0.29, 0.11). Its motion is along (x, y, z) = (0.05, 1.00, −0.01), with an e of 1.38 C/m² in size and a stiffness at zero field of 108 GPa. The static permittivity along that normal is 83.9.", "In a film that its substrate holds in the plane, the transverse coefficient e₃₁,f, which is the charge on its faces for a stretch in the plane, is up to 1.07 C/m² in size, with the film's normal along (x, y, z) = (−0.50, 0.87, 0.00). With that normal, e₃₁,f is +1.06 C/m² for a stretch along (x, y, z) = (0.87, 0.50, 0.00), against +0.38 for one across that. Of the +1.06, −0.01 comes from the electrons with the atoms held, and +1.07 from the atoms' shifts. The harvesting figure e₃₁,f²/ε is up to 2.5 GPa, with the normal along (x, y, z) = (0.98, 0.12, 0.13), where e₃₁,f is 0.87 C/m² in size and the film's relative permittivity is 34.0.", "In size, the largest longitudinal d is 13.6 pC/N, along (x, y, z) = (−0.47, 0.88, 0.04). The largest voltage coefficient g of a plate with electrodes on its faces, which is d over the free crystal's permittivity, both along its normal, is 9.4 mV m/N, along (x, y, z) = (−0.49, 0.87, 0.10). The largest shear coefficient of any cut is 13.5 pC/N in size, with the field along (x, y, z) = (0.13, 0.99, 0.00), and the shear in a plane that contains the field. The hydrostatic coefficient, which is the polarisation that an equal pressure on all sides gives, is 9.5 pC/N in size."]}, "run_times": {"this_property": ["r²SCAN DFPT Γ-point phonons, permittivity and Born charges with their ground state (32 atoms, 24 k-points, further k-points of its own for the field's response): 4.0 min on 16 vCPUs (Intel Xeon).", "r²SCAN DFPT Γ-point phonons with their ground state (32 atoms, 120 k-points): 23 min on 16 vCPUs (Intel Xeon).", "r²SCAN single point with Berry-phase polarisation, 13 runs (32 atoms, 48 k-points): 8 to 25 s each on 16 vCPUs, summing to 3.4 min.", "Together these used 8.0 vCPU-hours."]}}